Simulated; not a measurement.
{"formula": "Mg8Sn3Si", "space_group": "Pm-3m", "property": "refractive index and optical absorption", "method": {"name": "r²SCAN with spin–orbit coupling, by independent particles, with the shift that would give HSE06's gap without the coupling, and without excitons, local fields or phonons", "program": "dft", "known_error": "In our tests it missed 15 measured gaps of compounds of Tl, Pb or Bi by 0.4 eV on average, mostly too low, and eight refractive indices were 4% too high."}, "notes": ["Each transition is smeared by 0.1 eV, which limits how well an onset is placed.", "The remaining notes are on the crystal's structure and ground state.", "The ground state's two gaps alone don't show whether spin–orbit coupling has inverted the bands.", "With spin–orbit coupling a gap in r²SCAN is usually too narrow, unless the bands are inverted, so it needn't be nearer the real one than the gap without."], "caution": "Some of these results are doubtful; see the notes after them.", "structure": {"cell": {"a": 6.656}, "sites": [["Mg", "8g", 0.2445, 0.2445, 0.2445], ["Sn", "3c", 0, 0.5, 0.5], ["Si", "1a", 0, 0, 0]], "relaxed_in": "r²SCAN", "starting_structure": "a calculated one from the Alexandria database"}, "values": {"refractive_index_at_long_wavelengths": 3.89, "electronic_permittivity": 15.1, "refractive_index_at_589_nm": 5.66, "abbe_number": null, "onset_of_direct_absorption_at_1_per_μm_eV": 1.69, "onset_above_band_gap_eV": 1.48, "onset_of_direct_absorption_at_10_per_μm_eV": 2.17, "direct_absorption_at_589_nm_per_μm": 6.6, "efficiency_of_an_ideal_solar_cell_0.5_μm_thick_by_direct_absorption_percent": 0.6}, "ground_state": {"method": "r²SCAN", "program": "dft", "energy_above_hull_meV_per_atom": 14, "magnetic_order": "none"}, "notes_on_the_results": {"notes": ["Every transition is moved up by 0.03 eV, which without the coupling would make the least direct gap 0.34 eV, as in HSE06. The coupling narrows r²SCAN's least direct gap by 0.13 eV, to 0.18 eV, which the shift makes 0.21 eV. It narrows r²SCAN's band gap by 0.13 eV, and the same change turns the 0.34 eV in HSE06 into 0.21 eV.", "Direct absorption that is under 1 per μm, but can still matter in a thick piece, begins at the least direct gap of 0.21 eV. The absorption at 589 nm is rough: near that height above the edge, a sum on this k-mesh without the coupling is up to 40% off the converged absorption. The absorption that is given below without the coupling is the converged one.", "Up to 7 eV, the mean ε₂, smoothed by 0.1 eV, has a peak of 60 at 2.8 eV.", "Light of 589 nm lies above the direct gap, so the index there is the real part of a complex one, which we haven't tested and which can change fast with the wavelength. The index rises by 2.4501 from 656 to 486 nm, for an Abbe number of 1.9, which doesn't count, since the crystal absorbs at or near those wavelengths.", "Sunlight (AM1.5G) offers 69.0 mA/cm² above the band gap of 0.21 eV, of which a film 500 nm thick on a mirror, with no reflection at its front, absorbs 34.0. With only the radiative loss of a perfect absorber with that gap, a film's efficiency would be 0.6%.", "Without the coupling, by the same functional and shift, absorption would reach 1 per μm at 1.75 eV, which is 1.41 eV above its band gap of 0.34 eV; at 589 nm the absorption would be 5.7 per μm and the index 5.59; a film's efficiency would be 2.8%.", "The onsets share the error of HSE06's gap. In our tests on 27 semiconductors to which it gave under 1 eV, HSE06 missed the measured gap by 0.2 eV on average.", "The remaining notes are on the crystal's structure and ground state.", "In r²SCAN, a gap as narrow as this crystal's is often half the real one, or less."]}, "run_times": {"this_property": ["r²SCAN single point (12 atoms, 32 k-points): 5 s on 4 vCPUs (AMD EPYC).", "HSE06 single point (12 atoms, 54 k-points): 9 s on 16 vCPUs (AMD EPYC).", "r²SCAN+SOC single point with band energies (12 atoms, 54 k-points, with a search for the band edges over many further k-points): 8 s on 16 vCPUs (AMD EPYC).", "r²SCAN+SOC ground state and band symmetries (12 atoms, 4×4×4 k-mesh): 34 s on 16 vCPUs (AMD EPYC).", "r²SCAN+SOC single point with independent-particle optics (12 atoms, 5×5×5 k-mesh, 25×25×25 k-mesh for the optics, 236 bands): 7.4 min on 16 vCPUs (AMD EPYC).", "r²SCAN single point with independent-particle optics (12 atoms, 5×5×5 k-mesh, 25×25×25 k-mesh for the optics, 118 bands): 68 s on 16 vCPUs (AMD EPYC).", "r²SCAN single point with independent-particle optics (12 atoms, 108 k-points, 118 bands, k·p interpolation between the k-points): 39 s on 4 vCPUs (Intel Xeon).", "Together these used 2.6 vCPU-hours."]}}